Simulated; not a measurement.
{"formula": "MnPt2Se6", "space_group": "C2/m", "property": "refractive index and optical absorption", "method": {"name": "r²SCAN+rVV10 by independent particles, moved to HSE06's gap, without excitons, local fields, phonons or spin–orbit coupling", "program": "dft", "known_error": "We have no test on magnets, and in our tests on 54 other crystals with direct gaps over 1.2 eV, it missed the refractive index measured below the gap by 3% on average."}, "notes": ["In a magnet one shift for all transitions is crude, and those within an ion's own shell, which colour many such crystals, are missing. Local fields would lower the index and the absorption most for light polarised perpendicular to its layers. In our tests on four layered semiconductors, that index less the one within the layers was 0.2 to 0.6 too high, so a large birefringence may be half the real one, and a small one many times too small or of the wrong sign. If p, d or f levels of Pt form a band edge, spin–orbit coupling mixes them, which can brighten a weak or forbidden transition, though not one that parity forbids, and can shrink the spread between polarisations.", "Spin–orbit coupling, which is left out, narrows the band gap by an estimated 0.07 eV, and may move the onsets by as much.", "HSE06 can hold up moments and open a false gap in a compound that is really a metal, as many with one d electron or a mixed valence are.", "The onsets share the error of HSE06's gap. In our tests on 44 magnetic insulators of 3d metals, HSE06 missed the measured gap, mostly an edge of absorption, by 0.7 eV on average, and was usually too wide.", "The remaining notes are on the crystal's structure and ground state.", "r²SCAN+rVV10 can choose the wrong magnetic order, or give one to a crystal that really has none."], "caution": "The crystal's structure or ground state is in some doubt; see the notes after the results.", "values": {"refractive_index_at_long_wavelengths": 4.25, "electronic_permittivity": 18.1, "refractive_index_at_589_nm": 3.89, "refractive_index_at_589_nm_by_polarisation": {"along c": 3.36, "perpendicular to the bc plane": 3.95, "along b": 4.29}, "birefringence_at_long_wavelengths": 0.651, "birefringence_at_589_nm": 0.932, "abbe_number": null, "onset_of_direct_absorption_at_1_per_μm_eV": 0.69, "onset_above_band_gap_eV": 0.29, "onset_of_direct_absorption_at_10_per_μm_eV": 1.12, "direct_absorption_at_589_nm_per_μm": 46, "efficiency_of_an_ideal_solar_cell_0.5_μm_thick_by_direct_absorption_percent": 8.8}, "structure": {"cell": {"a": 15.724, "b": 3.65, "c": 7.182, "beta": 102.51}, "sites": [["Mn", "2a", 0, 0, 0], ["Pt", "4i", 0.3346, 0, 0.6686], ["Se", "4i", 0.1618, 0, 0.0905], ["Se", "4i", 0.1719, 0, 0.5721], ["Se", "4i", 0.4985, 0, 0.7618]], "relaxed_in": "r²SCAN+rVV10", "starting_structure": "a calculated one from the Alexandria database"}, "ground_state": {"method": "r²SCAN+rVV10", "program": "dft", "energy_above_hull_meV_per_atom": 23, "magnetic_order": "antiferromagnetic"}, "notes_on_the_results": {"notes": ["Every transition is moved up by 0.04 eV, which makes the least direct gap 0.40 eV, as in HSE06. That is also its band gap.", "The transition across r²SCAN+rVV10's least direct gap is weak: its Kane energy 2|p|²/m is 0.02 eV, as a mean over polarisations. The first transition at that point whose mean Kane energy is 1 eV or more lies 1.56 eV higher.", "Some polarisation reaches 1 per μm at 0.57 eV, and at 0.78 eV all of them do, a spread of 0.21 eV. The first polarisation lies at 24° from c and the last along b, 90° apart.", "Up to 7 eV, the mean ε₂, smoothed by 0.1 eV, has a peak of 18 at 1.9 eV.", "Light of 589 nm lies above the direct gap, so the index there is the real part of a complex one, which we haven't tested and which can change fast with the wavelength. The mean index doesn't rise from 656 nm to 486, where it is 4.37 and 3.59, so it has no Abbe number.", "Sunlight (AM1.5G) offers 66.9 mA/cm² above the band gap of 0.40 eV, of which a film 500 nm thick on a mirror, with no reflection at its front, absorbs 61.8. With only the radiative loss of a perfect absorber with that gap, a film's efficiency would be 8.8%.", "The remaining notes are on the crystal's structure and ground state.", "The ground state's band edges weren't searched for again with spin–orbit coupling, so its gap with that may be too wide.", "Calculated moments can open a gap as narrow as this crystal's in one that is really a metal, as r²SCAN's do in TaSe₂, though a real gap may also be wider."]}, "run_times": {"this_property": ["HSE06 single point with band energies, 2 runs (18 atoms, 24 k-points, spin-polarised): 99 s (bands at 5 k-points) and 4.0 min (bands at 8 k-points) on 16 vCPUs.", "PBEsol+U single point, 6 runs (18 atoms, 12 k-points, spin-polarised): 8 to 30 s each on 4 vCPUs, summing to 98 s.", "PBEsol+U search for the lowest filling of the orbitals (18 atoms, 12 k-points, spin-polarised, light settings): 10 s on 4 vCPUs (Intel Xeon 6975P-C).", "HSE06 single point with band energies (18 atoms, 24 k-points, bands at 8 k-points, spin-polarised): 13 min on 16 vCPUs (AMD EPYC).", "r²SCAN+rVV10 single point with independent-particle optics (18 atoms, 300 k-points, 253 bands, k·p interpolation between the k-points, spin-polarised): 3.8 min on 16 vCPUs (AMD EPYC).", "r²SCAN+rVV10 single point with independent-particle optics (18 atoms, 300 k-points, 1 k-point for the optics, 53 empty bands, spin-polarised): 1.8 min on 16 vCPUs (AMD EPYC).", "Together these used 6.6 vCPU-hours."]}}